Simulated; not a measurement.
{"formula": "ZnCoPdO4", "space_group": "Imma", "property": "surface energy and band edges", "of": {"face": "(1 1 0)", "terminations": ["CoPdO4, with Zn at 1.02 Å beneath it as cut", "Zn, with CoPdO4 at 1.02 Å beneath it as cut"]}, "method": {"name": "r²SCAN on a slab, with HSE06 for the band edges that are marked so", "program": "dft", "known_error": "Magnets with a gap are untested, and on ten faces of other crystals ionisation energies were on average 0.8 eV too low in r²SCAN and 0.4 eV off in HSE06, and up to 1.7 and 1.1 too low."}, "notes": ["The slab was started in the crystal's magnetic order, and no other was tried at the face.", "The moments are sizes, for each element's outermost atoms, however deep those lie. Each is within a sphere whose radius is about 0.4 of its atom's shortest bond, so a change in that bond at the face changes the value by that alone.", "The slab's two sides differ, so its energy and stress are their means, and any pair of numbers is in the order of the terminations.", "The slab's atoms weren't shaken in DFT, so any distortion that orders the orbitals at the face may have been missed. In our tests with a U on six faces whose ions have a choice of orbitals, shaking lowered two surface energies, by 12 and 23%.", "The slab is bare and stoichiometric. A learned potential (PET-OMat) chose its cut and starting positions, from which r²SCAN relaxed it, with its middle held. A reconstruction may have been missed.", "The remaining notes are on the crystal's structure and ground state.", "r²SCAN can choose the wrong magnetic order, or give one to a crystal that really has none."], "caution": "Some of these results are doubtful; see the notes after them.", "values": {"mean_surface_energy_J_per_m2": 1.12, "ionisation_energy_eV": [5.89, 4.92], "electron_affinity_eV": [5.56, 4.6], "ionisation_energy_hse06_eV": [6.82, 5.67], "electron_affinity_hse06_eV": [5.13, 3.98], "mean_tensile_surface_stress_averaged_over_directions_N_per_m": 1.9, "outer_atoms_move_out_from_slab_middle_A": [{"O": -0.09, "Co": -0.18, "Pd": 0.01}, {"Zn": -0.76}], "moment_within_spheres_of_topmost_atoms_μB": [{"Pd": 0.45}, {"Pd": 0.08}], "their_moment_within_spheres_in_the_crystal_μB": [{"Pd": 0.5}, {"Pd": 0.5}]}, "structure": {"cell": {"a": 5.749, "b": 5.835, "c": 8.75}, "sites": [["Zn", "4e", 0, 0.25, 0.6185], ["Co", "4c", 0.25, 0.25, 0.25], ["Pd", "4a", 0, 0, 0], ["O", "8h", 0, 0.0302, 0.2563], ["O", "8i", 0.2384, 0.25, 0.0323]], "relaxed_in": "r²SCAN", "starting_structure": "a calculated one from the Alexandria database", "slab": {"atoms": 140, "thickness_A": 20.5, "surface_cell": {"a": 8.19, "b": 8.75, "gamma": 90.0}}}, "ground_state": {"method": "r²SCAN", "program": "dft", "energy_above_hull_meV_per_atom": 101, "magnetic_order": "antiferromagnetic"}, "notes_on_the_results": {"notes": ["Those differ slightly, which adds to the error of any difference between the runs, and can by itself fail a check.", "The band edges in HSE06 rest on its gap for the crystal, of 1.69 eV. If this gap lies between the filled and the empty d levels of Co, HSE06 may overstate it, since in pyrite it sets such levels over 1 eV farther apart than GW does (Zhang and Jiang, 2021, Front. Chem. 9, 747972).", "The cut breaks 5.6 Co–O (1.93 Å), 5.6 Pd–O (2.02 Å) and 5.6 Zn–O (1.97 to 2.00 Å) bonds per nm², for the two new faces together.", "In r²SCAN+U (U = 2.3 eV on Co) the crystal has a gap of 0.27 eV. Here it's relaxed and cut without the U, which our slabs keep only for closed shells, or for magnets with a clear gap. The slab's d or f electrons may still have settled in other orbitals than the crystal's, which isn't checked directly.", "Another cut of this face, which the learned potential puts about as low or lower, wasn't calculated to the end or failed a check.", "The remaining notes are on the crystal's structure and ground state.", "Without a U, the gap in r²SCAN of a compound with moments on an open d shell can be several times too narrow."]}, "run_times": {"this_property": ["The learned potential PET-OMat, first guess at the structure, which DFT may not use (28 atoms): 9 s on 4 vCPUs (AMD EPYC).", "The learned potential PET-OMat, screening and relaxations of candidate slabs, 4 runs: from 2.6 min (at most 96 atoms, 1 face) to 9.2 min (at most 197 atoms, 6 faces) on 16 vCPUs (AMD EPYC), summing to 20 min.", "r²SCAN single point, 22 runs (spin-polarised): from 20 s (28 atoms, 105 k-points) to 24 min (140 atoms, 15 k-points, cell with vacuum) on 16 vCPUs (AMD EPYC), summing to 2.8 h.", "r²SCAN single point, 5 runs (140 atoms, spin-polarised, cell with vacuum): from 16 min (60 k-points) to 54 min (49 k-points) on 32 vCPUs, summing to 2.3 h.", "r²SCAN relaxation in a fixed cell, with its SCF unconverged, 2 runs (84 atoms, 9 k-points, spin-polarised, cell with vacuum): 20 to 26 min each on 16 vCPUs (AMD EPYC).", "r²SCAN relaxation in a fixed cell (84 atoms, 9 k-points, spin-polarised, cell with vacuum, 13 steps): 3.5 h on 32 vCPUs (AMD EPYC).", "r²SCAN relaxation in a fixed cell (84 atoms, 12 k-points, spin-polarised, cell with vacuum, 6 steps): 58 min on 16 vCPUs (AMD EPYC).", "r²SCAN relaxation in a fixed cell, 9 runs (spin-polarised, cell with vacuum): from 3.5 min (84 atoms, 12 k-points, 6 steps) to 18 min (140 atoms, 9 k-points, 11 steps) on 16 vCPUs (AMD EPYC), summing to 78 min.", "r²SCAN relaxation in a fixed cell, 2 runs (140 atoms, 28 k-points, spin-polarised, cell with vacuum): 12 min (6 steps) and 28 min (12 steps) on 32 vCPUs (AMD EPYC).", "r²SCAN single point with band energies, 3 runs (spin-polarised): from 16 s (28 atoms, 64 k-points, bands at 1 k-point) to 22 min (140 atoms, 16 k-points, bands at 20 k-points, cell with vacuum) on 16 vCPUs (AMD EPYC), summing to 36 min.", "r²SCAN single point with band energies (28 atoms, 24 k-points, bands at 1 k-point, spin-polarised): 17 s on 4 vCPUs (AMD EPYC).", "HSE06 single point with band energies (28 atoms, 24 k-points, bands at 3 k-points, spin-polarised): 55 s on 16 vCPUs (AMD EPYC).", "HSE06 single point, 2 runs (84 atoms, spin-polarised, cell with vacuum): 14 min (4 k-points) and 20 min (6 k-points) on 16 vCPUs (AMD EPYC).", "HSE06 single point, 3 runs (84 atoms, 8 k-points, spin-polarised, cell with vacuum): 16 to 24 min each on 32 vCPUs (AMD EPYC), summing to 62 min.", "r²SCAN relaxation in a fixed cell, unfinished (84 atoms, 9 k-points, spin-polarised, cell with vacuum): 5.0 h on 32 vCPUs (AMD EPYC).", "Together these used 521 vCPU-hours.", "These runs were for 6 cuts of its faces together."]}}